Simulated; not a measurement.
{"formula": "MgHgSe2", "space_group": "P3m1", "property": "electric field gradients and quadrupole couplings", "method": {"name": "r²SCAN+rVV10", "program": "dft", "known_error": "These runs use's own PAW data, which differ from the ground state's."}, "notes": ["The gradients are for atoms at rest. Vzz is the tensor's principal value of largest size. A coupling is the size of eQVzz/h, for the isotope's tabulated quadrupole moment Q (Stone, IAEA, INDC(NDS)-0833, 2021). A site's number counts its element's sites in the structure's order.", "Spin–orbit coupling is left out, which can move the gradients at and beside Hg. In our tests it moved some heavy elements' by next to nothing, and Bi's in Bi₂Se₃ by over half.", "We haven't compared a gradient at Hg with measurement, so the known error doesn't cover it.", "The remaining notes are on the crystal's structure and ground state.", "Without spin–orbit coupling, a narrow gap in r²SCAN+rVV10 of a compound of Sb, Te, Hg or Tl can be too wide as well as too narrow."], "structure": {"cell": {"a": 4.279, "c": 6.94}, "sites": [["Mg", "1a", 0, 0, 0], ["Hg", "1b", "1/3", "2/3", 0.4892], ["Se", "1a", 0, 0, 0.6283], ["Se", "1b", "1/3", "2/3", 0.106]], "relaxed_in": "r²SCAN+rVV10", "starting_structure": "a calculated one from the Open Quantum Materials Database"}, "values": {"sites": {"Mg": {"Vzz_1e21_V_per_m2": 0.29, "asymmetry": 0.0, "isotope": "25Mg", "quadrupole_coupling_size_MHz": 1.37, "highest_NQR_line_MHz": 0.412}, "Hg": {"Vzz_1e21_V_per_m2": -1.35, "asymmetry": 0.0, "Vzz_axis": "along c (towards a neighbouring Se)", "isotope": "201Hg", "quadrupole_coupling_size_MHz": 12.6, "highest_NQR_line_MHz": 6.32}, "Se1": {"Vzz_1e21_V_per_m2": -10.1, "asymmetry": 0.0}, "Se2": {"Vzz_1e21_V_per_m2": 11.9, "asymmetry": 0.0}}}, "ground_state": {"method": "r²SCAN+rVV10", "program": "dft", "energy_above_hull_meV_per_atom": 38, "magnetic_order": "none"}, "run_times": {"this_property": ["r²SCAN+rVV10 single point with electric field gradients (4 atoms, 450 k-points): 10 s on 4 vCPUs (Intel Xeon)."]}}